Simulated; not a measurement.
{"series": "Si–H–Si → Si–Si + H on a nearby anion, in a cell of charge +1, at the vacancy that O99 leaves in a stack of HfO₂/SiO₂ on Si(001), and in stacks of the same bonding, by the channel's share of Ge", "what_changes": "the channel's share of Ge", "about": "These values are gathered from the members' own records, and the series may have further members that aren't given here. A pair of members is compared in the methods that have both. The methods disagree on it if two put it in opposite orders, each by more than any stated margin, and it's otherwise too close to tell if one is within that margin. Signs are counted likewise. A percentage is null where the mean size is within the margin. Agreement between methods doesn't show that they're right.", "quantities": [{"quantity": "the barrier from the start, in eV", "methods_and_checks": ["Plane-wave PAW DFT, with waves that fade out about a cutoff of 510 eV and end at 561, the one k-point (¼, ¼, ¼) and 0.01 eV of Gaussian smearing. A learned potential proposed each route, and r²SCAN and HSE06 each relaxed its ends and its elastic band, unless a member's note says otherwise. The other hybrids are single points on HSE06's path, and the other functionals on r²SCAN's. Each member has its own lowest route, so the partner atoms can differ, as well as what the series changes. A route has a start and an end. Each is this route's own local minimum, with the reactants or the products side by side, and their lowest form can lie well under it. Against 10 measured activation energies of H₂'s reaction with dangling bonds and of the H's loss, with zero-point terms, HSE06 was 0.35 eV off on average (16% of their size). That missed our marks, but beat predicting no change between like cases. The others' mean misses were: HISS 0.36 eV (17%), r²SCAN 0.39 eV (18%). At the Si and Ge of a channel, its barriers counted from H₂ in the gas were on average 0.33 eV too low (21%), and its energies to free an H atom 0.48 eV too high (18%). Some of the measured barriers count from H₂ dissolved in the oxide, which could move that first error by 0.1 eV (6%) either way. Those are all in Si, SiGe, SiC or SiO₂, and no other material's, passivant's or step's energy was checked."], "members": [{"member": "0%: a vacancy of O, with Si", "note": "In r²SCAN another route's end, with the products placed otherwise, lies 0.06 eV under this one's, so the barrier from there is that much higher.", "HSE06": 2.17, "HISS": 2.39, "r²SCAN": 2.21}, {"member": "25%: a vacancy of O, with Si₀.₇₅Ge₀.₂₅", "note": "In r²SCAN another route's end, with the products placed otherwise, lies 0.06 eV under this one's, so the barrier from there is that much higher.", "HSE06": 2.2, "HISS": 2.42, "r²SCAN": 2.24}, {"member": "50%: a vacancy of O, with Si₀.₅Ge₀.₅", "note": "In r²SCAN another route's end, with the products placed otherwise, lies 0.06 eV under this one's, so the barrier from there is that much higher.", "HSE06": 2.17, "HISS": 2.4, "r²SCAN": 2.21}], "agreement": {"margin": 0.05, "all methods": {"on_each_member's_sign": {"agree": 3, "disagree": 0}, "on_each_pair's_order": {"agree": 0, "disagree": 0, "too_close_to_tell": 3}}, "HISS against HSE06": {"on_each_member's_sign": {"agree": 3, "disagree": 0}, "on_each_pair's_order": {"agree": 0, "disagree": 0, "too_close_to_tell": 3}, "mean_difference": 0.223, "mean_absolute_difference_as_percent_of_the_mean_size": 10.2, "mean_absolute_difference_in_changes_between_members_as_percent_of_their_mean_size": null}, "r²SCAN against HSE06": {"on_each_member's_sign": {"agree": 3, "disagree": 0}, "on_each_pair's_order": {"agree": 0, "disagree": 0, "too_close_to_tell": 3}, "mean_difference": 0.04, "mean_absolute_difference_as_percent_of_the_mean_size": 1.8, "mean_absolute_difference_in_changes_between_members_as_percent_of_their_mean_size": null}}}, {"quantity": "the reverse barrier, in eV", "methods_and_checks": ["Plane-wave PAW DFT, with waves that fade out about a cutoff of 510 eV and end at 561, the one k-point (¼, ¼, ¼) and 0.01 eV of Gaussian smearing. A learned potential proposed each route, and r²SCAN and HSE06 each relaxed its ends and its elastic band, unless a member's note says otherwise. The other hybrids are single points on HSE06's path, and the other functionals on r²SCAN's. Each member has its own lowest route, so the partner atoms can differ, as well as what the series changes. A route has a start and an end. Each is this route's own local minimum, with the reactants or the products side by side, and their lowest form can lie well under it. Against 10 measured activation energies of H₂'s reaction with dangling bonds and of the H's loss, with zero-point terms, HSE06 was 0.35 eV off on average (16% of their size). That missed our marks, but beat predicting no change between like cases. The others' mean misses were: HISS 0.36 eV (17%), r²SCAN 0.39 eV (18%). At the Si and Ge of a channel, its barriers counted from H₂ in the gas were on average 0.33 eV too low (21%), and its energies to free an H atom 0.48 eV too high (18%). Some of the measured barriers count from H₂ dissolved in the oxide, which could move that first error by 0.1 eV (6%) either way. Those are all in Si, SiGe, SiC or SiO₂, and no other material's, passivant's or step's energy was checked."], "members": [{"member": "0%: a vacancy of O, with Si", "note": "In r²SCAN another route's end, with the products placed otherwise, lies 0.06 eV under this one's, so the barrier from there is that much higher.", "HSE06": 1.45, "HISS": 1.57, "r²SCAN": 1.35}, {"member": "25%: a vacancy of O, with Si₀.₇₅Ge₀.₂₅", "note": "In r²SCAN another route's end, with the products placed otherwise, lies 0.06 eV under this one's, so the barrier from there is that much higher.", "HSE06": 1.44, "HISS": 1.55, "r²SCAN": 1.33}, {"member": "50%: a vacancy of O, with Si₀.₅Ge₀.₅", "note": "In r²SCAN another route's end, with the products placed otherwise, lies 0.06 eV under this one's, so the barrier from there is that much higher.", "HSE06": 1.43, "HISS": 1.55, "r²SCAN": 1.32}], "agreement": {"margin": 0.05, "all methods": {"on_each_member's_sign": {"agree": 3, "disagree": 0}, "on_each_pair's_order": {"agree": 0, "disagree": 0, "too_close_to_tell": 3}}, "HISS against HSE06": {"on_each_member's_sign": {"agree": 3, "disagree": 0}, "on_each_pair's_order": {"agree": 0, "disagree": 0, "too_close_to_tell": 3}, "mean_difference": 0.117, "mean_absolute_difference_as_percent_of_the_mean_size": 8.1, "mean_absolute_difference_in_changes_between_members_as_percent_of_their_mean_size": null}, "r²SCAN against HSE06": {"on_each_member's_sign": {"agree": 3, "disagree": 0}, "on_each_pair's_order": {"agree": 0, "disagree": 0, "too_close_to_tell": 3}, "mean_difference": -0.107, "mean_absolute_difference_as_percent_of_the_mean_size": 7.4, "mean_absolute_difference_in_changes_between_members_as_percent_of_their_mean_size": null}}}, {"quantity": "the reaction energy, in eV", "methods_and_checks": ["Plane-wave PAW DFT, with waves that fade out about a cutoff of 510 eV and end at 561, the one k-point (¼, ¼, ¼) and 0.01 eV of Gaussian smearing. A learned potential proposed each route, and r²SCAN and HSE06 each relaxed its ends and its elastic band, unless a member's note says otherwise. The other hybrids are single points on HSE06's path, and the other functionals on r²SCAN's. Each member has its own lowest route, so the partner atoms can differ, as well as what the series changes. A route has a start and an end. Each is this route's own local minimum, with the reactants or the products side by side, and their lowest form can lie well under it. Against 10 measured activation energies of H₂'s reaction with dangling bonds and of the H's loss, with zero-point terms, HSE06 was 0.35 eV off on average (16% of their size). That missed our marks, but beat predicting no change between like cases. The others' mean misses were: HISS 0.36 eV (17%), r²SCAN 0.39 eV (18%). At the Si and Ge of a channel, its barriers counted from H₂ in the gas were on average 0.33 eV too low (21%), and its energies to free an H atom 0.48 eV too high (18%). Some of the measured barriers count from H₂ dissolved in the oxide, which could move that first error by 0.1 eV (6%) either way. Those are all in Si, SiGe, SiC or SiO₂, and no other material's, passivant's or step's energy was checked."], "members": [{"member": "0%: a vacancy of O, with Si", "note": "In r²SCAN another route's end, with the products placed otherwise, lies 0.06 eV under this one's, so the barrier from there is that much higher.", "HSE06": 0.72, "HISS": 0.82, "r²SCAN": 0.86}, {"member": "25%: a vacancy of O, with Si₀.₇₅Ge₀.₂₅", "note": "In r²SCAN another route's end, with the products placed otherwise, lies 0.06 eV under this one's, so the barrier from there is that much higher.", "HSE06": 0.76, "HISS": 0.86, "r²SCAN": 0.9}, {"member": "50%: a vacancy of O, with Si₀.₅Ge₀.₅", "note": "In r²SCAN another route's end, with the products placed otherwise, lies 0.06 eV under this one's, so the barrier from there is that much higher.", "HSE06": 0.73, "HISS": 0.85, "r²SCAN": 0.89}], "agreement": {"margin": 0.05, "all methods": {"on_each_member's_sign": {"agree": 3, "disagree": 0}, "on_each_pair's_order": {"agree": 0, "disagree": 0, "too_close_to_tell": 3}}, "HISS against HSE06": {"on_each_member's_sign": {"agree": 3, "disagree": 0}, "on_each_pair's_order": {"agree": 0, "disagree": 0, "too_close_to_tell": 3}, "mean_difference": 0.107, "mean_absolute_difference_as_percent_of_the_mean_size": 14.5, "mean_absolute_difference_in_changes_between_members_as_percent_of_their_mean_size": null}, "r²SCAN against HSE06": {"on_each_member's_sign": {"agree": 3, "disagree": 0}, "on_each_pair's_order": {"agree": 0, "disagree": 0, "too_close_to_tell": 3}, "mean_difference": 0.147, "mean_absolute_difference_as_percent_of_the_mean_size": 19.9, "mean_absolute_difference_in_changes_between_members_as_percent_of_their_mean_size": null}}}]}